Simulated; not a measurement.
{"formula": "Ba2PtAgZn", "space_group": "P2_1/m", "property": "Bader charges", "method": {"name": "r²SCAN, with Bader's analysis of the density", "program": "our DFT code", "known_error": "In our tests on over 100 crystals, our DFT code's and VASP's mean charges of an element differed by 0.01 e in the median, and by about 0.3 e at most, in perchlorates, where our DFT code's match a calculation with all the electrons."}, "notes": ["Sites are numbered by element in the order of the structure's list, and are given only where an element's atoms differ by 0.05 e or more.", "A Bader charge is not an oxidation state: in a salt it's usually smaller, and in an alloy it also counts how the atoms share the space.", "Our own script averages the atoms' charges, and gives any maximum of the density on a bond between two like atoms of a non-metal or metalloid to those atoms.", "Electrons between the atoms, as in an electride, count as an atom's unless the density has a maximum there.", "The values leave out spin–orbit coupling."], "structure": {"cell": {"a": 8.25, "b": 4.671, "c": 8.606, "beta": 113.26}, "sites": [["Ba", "2e", 0.074, 0.25, 0.2258], ["Ba", "2e", 0.6444, 0.25, 0.3364], ["Pt", "2e", 0.0749, 0.25, 0.6134], ["Ag", "2e", 0.6462, 0.25, 0.9181], ["Zn", "2e", 0.2924, 0.25, 0.9215]], "relaxed_in": "r²SCAN", "starting_structure": "a calculated one from the Alexandria database"}, "values": {"mean_charges_e": {"Ba": 1.15, "Pt": -1.26, "Ag": -0.98, "Zn": -0.06}, "charges_of_unlike_sites_e": {"Ba1": 1.19, "Ba2": 1.11}, "mean_basin_volumes_Å3": {"Ba": 32.2, "Pt": 30.5, "Ag": 37.1, "Zn": 20.4}}, "ground_state": {"method": "r²SCAN", "program": "our DFT code", "energy_above_hull_meV_per_atom": 63, "magnetic_order": "none"}, "run_times": {"this_property": ["Our DFT code, r²SCAN single point with Bader charges (10 atoms, 324 k-points): 21 s on 16 vCPUs (AMD EPYC)."]}}